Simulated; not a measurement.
{"formula": "CdCl2", "space_group": "R-3m", "property": "the optical frequencies, with the atoms that move in each", "method": {"name": "lattice dynamics at Γ, starting from the crystal as relaxed in LDA", "program": "our DFT code", "run_in": "LDA", "as_run": ["Our DFT code calculated the vibrations at Γ by perturbation theory in LDA, for the relaxed crystal."], "in_general": "The harmonic frequencies at the zone centre of the primitive cell are calculated in the ground state's own method and magnetic order, for a metal or an insulator. They leave out the longitudinal shift, anharmonicity and the rest of the zone, so they can't show that a crystal is stable. Against 15 or more crystals' measurements, r²SCAN's and HSE06's highest frequency was typically 2 or 3% off, more if soft. Our DFT code gives the force constants, or VASP the forces on displaced atoms, from which our own scripts take them. The scripts impose the crystal's symmetry and the acoustic sum rule, and find the modes."}, "notes": ["Our DFT code calculated the vibrations at Γ by perturbation theory in LDA, for the relaxed crystal."], "structure": {"cell": {"a": 3.767, "c": 17.009}, "sites": [["Cd", "3a", 0, 0, 0], ["Cl", "6c", 0, 0, 0.2501]], "relaxed_in": "LDA", "starting_structure": "a measured one from the Crystallography Open Database"}, "values": {"lowest_optical_vibration_at_Γ_in_cm⁻¹": 136, "highest_vibration_at_Γ_without_the_longitudinal_shift_in_cm⁻¹": 233}, "notes_on_the_results": {"notes": ["Optical vibrations at Γ in cm⁻¹, each with the element that has the largest share of its kinetic energy: 136 (×2, 100% Cl), 162 (×2, 61% Cl), 209 (61% Cl), 233 (100% Cl). In a polar crystal these are the transverse frequencies.", "Each element's frequency in cm⁻¹, if one of its atoms moved in every primitive cell, all in step, with the other atoms held, as a root mean square over sites and directions: Cd 112 and Cl 158. That leaves out the forces between an atom and its own copies, the nearest 3.8 Å away, so an atom that moved alone could be far faster. The root mean square of all the frequencies at Γ, with the three acoustic ones as zero, is 145 cm⁻¹."]}, "run_times": {"this_calculation": ["Our DFT code, LDA DFPT Γ-point phonons with their ground state (3 atoms, 196 k-points): 5 s on 4 vCPUs (AMD EPYC)."]}}